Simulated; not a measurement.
{"formula": "CaZnSn", "space_group": "P6_3/mmc", "property": "Seebeck coefficient against doping and temperature", "of": {"carriers": "holes"}, "method": {"name": "Boltzmann equation at a constant relaxation time, on HSE06's bands with spin–orbit coupling, as our own script fitted them to its levels and r²SCAN's", "program": "The DFT code and BoltzTraP2 26.3.1", "known_error": "In our tests on five undoped semimetals at 300 K, it had the wrong sign in two, and missed the measured coefficients by 8 to 79 μV/K, while it gave another, Fe₂VAl, a false gap of about 1 eV. In later tests with the DFT code on ScAs and WSi₂, whose bands overlap by over 1 eV, it had the right signs, and missed their small coefficients by up to 7 μV/K. Our only test on a doped crystal whose bands overlap by over 0.1 eV in r²SCAN was Cu₃SbSe₄, which is really a semiconductor, and there it missed measured coefficients by up to 370 μV/K. Our checks add no k-points between the lines that a note describes, so a value can occasionally be off by several times what they show, above all where many bands cross near an edge, as in a supercell."}, "notes": ["Each mass is that of one parabolic band with as many holes and the same conductivity or Seebeck coefficient. Those are of the holes alone, and count the undoped crystal's own among them.", "The values without an axis are for grains of all orientations side by side.", "While one sign of carrier conducts, the coefficient depends on how the relaxation time changes with energy, and not on its length. The second set of values has scattering in proportion to the density of states, which in doped crystals missed measurements by more, nearly always falling short, and sometimes had the wrong sign. Among undoped semimetals it had the measured sign in CoSi, NbP, NbAs, TaAs and ScAs, but on r²SCAN's bands not in Fe₂VAl.", "Doping only moves the Fermi level in the static crystal's bands, which is crude at 10²¹ per cm³. Phonon drag and polarons are left out, and whether the crystal can be so doped or so heated isn't calculated.", "The remaining notes are on the crystal's structure and ground state.", "A real form can lie above another if it is made at high pressure or temperature. DFT can also misrank two forms, as r²SCAN puts rutile above anatase, and hcp Co above bcc."], "caution": "Some of these results are doubtful; see the notes after them.", "values": {"net_doping_per_cm3": [1e+18, 1e+19, 1e+20, 1e+21], "seebeck_coefficient_microvolt_per_K": {"300 K": [-33, -32, -22, 26], "600 K": [-56, -54, -33, 46], "900 K": [-64, -62, -41, 62]}, "seebeck_coefficient_with_scattering_by_density_of_states_microvolt_per_K": {"300 K": [10, 11, 29, -17], "600 K": [41, 42, 43, -29], "900 K": [44, 44, 39, -30]}, "seebeck_coefficient_by_axis_microvolt_per_K": {"a": {"300 K": [-35, -34, -24, 12], "600 K": [-54, -52, -34, 26], "900 K": [-58, -57, -39, 40]}, "c": {"300 K": [-17, -16, -1, 59], "600 K": [-73, -69, -28, 94], "900 K": [-105, -101, -54, 117]}}, "conductivity_over_relaxation_time_1e18_per_ohm_m_s": {"300 K": [36, 35, 30, 74], "600 K": [38, 38, 34, 73], "900 K": [43, 42, 40, 72]}, "conductivity_over_relaxation_time_by_axis_1e18_per_ohm_m_s": {"a": {"300 K": [49, 48, 41, 78], "600 K": [51, 51, 46, 78], "900 K": [56, 55, 52, 77]}, "c": {"300 K": [9.5, 9.5, 9.1, 64], "600 K": [12, 12, 11, 63], "900 K": [17, 17, 15, 63]}}, "undoped_seebeck_coefficient_microvolt_per_K": {"300 K": -33, "600 K": -56, "900 K": -64}, "undoped_seebeck_coefficient_with_scattering_by_density_of_states_microvolt_per_K": {"300 K": 10, "600 K": 41, "900 K": 44}, "undoped_seebeck_coefficient_by_axis_microvolt_per_K": {"a": {"300 K": -35, "600 K": -54, "900 K": -58}, "c": {"300 K": -17, "600 K": -73, "900 K": -105}}, "undoped_conductivity_over_relaxation_time_1e18_per_ohm_m_s": {"300 K": 36, "600 K": 38, "900 K": 43}, "undoped_conductivity_over_relaxation_time_by_axis_1e18_per_ohm_m_s": {"a": {"300 K": 49, "600 K": 52, "900 K": 56}, "c": {"300 K": 9.5, "600 K": 12, "900 K": 17}}, "undoped_carriers_of_each_sign_per_cm3": {"300 K": 1.3e+20, "600 K": 1.5e+20, "900 K": 2e+20}, "fermi_level_below_the_valence_band_top_eV": {"300 K": [0.51, 0.51, 0.55, 1.01], "600 K": [0.53, 0.53, 0.57, 0.99], "900 K": [0.56, 0.57, 0.6, 0.97]}, "conductivity_mass_in_electron_masses": {"300 K": [0.2, 0.2, 0.21, 0.38], "600 K": [0.21, 0.21, 0.22, 0.38], "900 K": [0.23, 0.23, 0.24, 0.39]}, "seebeck_mass_in_electron_masses": {"300 K": [0.24, 0.24, 0.25, 0.86], "600 K": [0.25, 0.25, 0.26, 0.77], "900 K": [0.27, 0.28, 0.29, 0.73]}, "highest_power_factor_over_relaxation_time_1e10_W_per_m_K2_s": {"300 K": 4.9, "600 K": 15, "900 K": 28}, "doping_at_that_power_factor_per_cm3": {"300 K": 1e+21, "600 K": 1e+21, "900 K": 1e+21}, "seebeck_coefficient_at_that_power_factor_microvolt_per_K": {"300 K": 26, "600 K": 46, "900 K": 62}, "overlap_of_these_bands_eV": 0.61}, "structure": {"cell": {"a": 4.538, "c": 8.436}, "sites": [["Ca", "2a", 0, 0, 0], ["Zn", "2c", "1/3", "2/3", 0.25], ["Sn", "2d", "1/3", "2/3", 0.75]], "relaxed_in": "r²SCAN", "starting_structure": "a calculated one from the Materials Project"}, "ground_state": {"method": "r²SCAN", "program": "dft", "energy_above_hull_meV_per_atom": 24, "magnetic_order": "none"}, "notes_on_the_results": {"notes": ["The bands are r²SCAN's, corrected by a fit to HSE06's own levels at 41 k-points. Near the edges the fit misses a point that is left out of it by about 6 meV, on average.", "The bands have an overlap of 0.61 eV, against an overlap of 0.67 eV in r²SCAN with spin–orbit coupling. A narrow gap or an overlap can change much with the method, and these results with it.", "Within 0.3 eV of their top, the valence bands have maxima at Γ (one valley).", "The sums count the calculated bands' states within 1.2 eV of the band edges, with BoltzTraP2's limit on the Fermi function's argument (fd._FD_XMAX) set to 60. For the second set, our script finds the mean squared velocity at each energy in bins of 0.005 meV, on up to eight randomly shifted k-meshes.", "BoltzTraP2 interpolated the bands from 3,224 k-points that symmetry leaves distinct, and misses further points near the edges by about 3 meV. The crystal's lattice planes lie up to 8.4 Å apart, so each k-point near a band edge was put on a line of 20 across the zone, at right angles to those planes. As a check, the sums were repeated with lines of half as many, and with a Fourier series that is smoother from one line to the next, and on a coarser mesh of the interpolated bands, each time with other random shifts. That changes the given tables of Seebeck coefficients and conductivities by 3% or less, with a coefficient's size taken as at least 86 μV/K and at most 500.", "If the real crystal has a gap, even HSE06 may leave it too narrow or closed, since the structure was relaxed without one, which can move the bonds that set it.", "The undoped crystal's own electrons and holes change the coefficient by 10 μV/K or more up to 10²⁰ per cm³ at 300 K, up to 10²⁰ at 600 K and up to 10²⁰ at 900 K, and the second set's often at heavier doping and lower temperature too. Those values, of which some even have their sign reversed, hang on the overlap, and on giving electrons and holes the same relaxation time.", "The undoped values hang on the overlap, and the coefficient above all on the assumption that electrons and holes have the same relaxation time. At 300, 600 and 900 K the two sets disagree even in its sign, so the bands alone don't settle it.", "The highest power factor is sought among the dopings of 10¹⁷ to 10²¹ per cm³ that give the coefficient the carriers' own sign, and leave the Fermi level within 0.5 eV of the overlap. At 300, 600 and 900 K it is still rising at one of those limits. At 300, 600 and 900 K its coefficient is under 100 μV/K in size, so the carriers' own conduction of heat would leave a poor thermoelectric.", "The remaining notes are on the crystal's structure and ground state.", "The crystal lies 24 meV per atom above another structure of this formula, a measured one (COD 1527393) in space group P6_3mc."]}, "run_times": {"this_property": ["r²SCAN+SOC single point with band energies, 10 runs (6 atoms, 405 k-points): from 9 s (bands at 8 k-points) to 31 s (bands at 178 k-points) on 16 vCPUs (AMD EPYC), summing to 2.8 min.", "Gaussian-process model of a hybrid's correction to the bands, 3 runs: 2 s each on 4 vCPUs (AMD EPYC), summing to 6 s.", "HSE06+SOC single point with band energies, 2 runs (6 atoms, 48 k-points, light settings): 82 s (bands at 15 k-points) and 1.8 min (bands at 18 k-points) on 16 vCPUs (AMD EPYC).", "r²SCAN+SOC single point with band energies, 15 runs (6 atoms, 405 k-points): from 18 s to 1.7 min (both of those: bands at 172 k-points) on 16 vCPUs (Intel Xeon), summing to 15 min.", "BoltzTraP2, band interpolation and Boltzmann transport, 2 runs (6 atoms, 9 bands, 3,224 irreducible k-points): 3.4 to 4.8 min each on 16 vCPUs.", "BoltzTraP2, band interpolation and Boltzmann transport, 2 runs (6 atoms, 9 bands): 2.1 min (3,224 irreducible k-points) and 3.5 min (2,669 irreducible k-points) on 4 vCPUs (AMD EPYC).", "BoltzTraP2, band interpolation and search for valleys (6 atoms, 9 bands, 659 irreducible k-points): 42 s on 4 vCPUs (AMD EPYC).", "Together these used 8.2 vCPU-hours."]}}